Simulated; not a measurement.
{"formula": "Nb2MoO8", "space_group": "P1", "property": "point defect", "of": {"defect": "Fe on Nb's site", "site": ["Nb", "1a", 0.3686, 0.1323, 0.2625]}, "method": {"name": "HSE06 supercell at one k-point, with the atoms held where r²SCAN left them after a search in PBEsol, and corrected for its size", "program": "VASP 6.6.1, with our DFT code for the band gap and the permittivities, and pydefect 0.10.1 for the correction", "known_error": "Twelve levels of V to Ni in five semiconductors, none an oxide or halide, lay 0.2 eV too near the valence band on average and up to 0.75."}, "notes": ["VASP then ran HSE06 on four of the defect's structures and on the perfect cell, with the atoms held. Those are the states that were stable in r²SCAN or might become so, with any other spin that lay lowest in PBEsol but that neither of the two could hold, and the hybrid hasn't tested any other charge. The valence-band top is the perfect cell's highest level, moved by r²SCAN's step from its k-point to the true top, and the gap of 3.3 eV is HSE06's by our DFT code.", "Only the nearest neighbours are listed, so longer bonds may be left out.", "In such a compound of Mo and Nb, HSE06's gap may be too wide as well as too narrow, and the levels' depths err with it.", "The remaining notes are on the crystal's structure and ground state.", "The gap in r²SCAN is typically 20 to 30% too narrow, by our tests."], "caution": "Some of these results are doubtful; see the notes after them.", "structure": {"cell": {"a": 3.855, "b": 3.982, "c": 10.274, "alpha": 89.59, "beta": 79.19, "gamma": 89.85}, "sites": [["Nb", "1a", 0, 0, 0], ["Nb", "1a", 0.3686, 0.1323, 0.2625], ["Mo", "1a", 0.2764, 0.1532, 0.6317], ["O", "1a", 0.1059, 0.0658, 0.8135], ["O", "1a", 0.238, 0.5828, 0.6315], ["O", "1a", 0.2877, 0.0742, 0.4492], ["O", "1a", 0.3681, 0.5784, 0.2603], ["O", "1a", 0.4761, 0.0607, 0.0486], ["O", "1a", 0.7226, 0.0939, 0.6315], ["O", "1a", 0.8936, 0.072, 0.2135], ["O", "1a", 0.9983, 0.5542, 0.0014]], "relaxed_in": "r²SCAN", "starting_structure": "a calculated one from the Alexandria database"}, "values": {"host_band_gap_eV": 3.29, "stable_charges": [1, -1, -2], "further_charges_may_be_stable": true, "transition_levels": [{"charges": "+1/-1", "above_valence_band_eV": 0.64, "below_conduction_band_eV": 2.65}, {"charges": "-1/-2", "above_valence_band_eV": 1.37, "below_conduction_band_eV": 1.92}]}, "ground_state": {"method": "r²SCAN", "program": "our DFT code", "energy_above_hull_meV_per_atom": 14, "magnetic_order": "none"}, "notes_on_the_results": {"notes": ["Charges from +1 to −3 were calculated, in a supercell of 88 atoms whose images lie 11.1 Å apart. There, at one mean-value k-point, away from Γ, VASP relaxed 27 defect structures with PBEsol, and then, with r²SCAN, the best at each charge that the defect held. A relaxation stops, often at its first step in the second functional, once it is predicted to gain under 4 meV more in the first or 8 meV in the second, and that gain is counted. One that runs out of steps may have up to 50 meV left. The size correction (after Kumagai and Oba) uses a static permittivity of 11 to 36 by axis. Of two sites it is on the one that is lowest at a charge of −3, by 0.04 eV in PBEsol. Its other charges were started only there, and on another site its levels may differ.", "As the Fermi level rises through the gap, the defect's charge goes from +1 to −1, then −2. (+1/−1) lies 0.64 eV above the valence-band top and 2.65 eV below the conduction-band bottom. It takes more than one electron at once, but there the charge 0 lies 0.04 eV higher, so near that a negative U isn't shown. (−1/−2) lies 1.37 eV above the valence-band top and 1.92 eV below the conduction-band bottom.", "Counting from the valence-band top, the study from r²SCAN's energies, in the same gap, has (+1/0) at 0.68 eV; (0/−1) at 1.32 eV; (−1/−2) at 1.98 eV.", "At a charge of −2, with five unpaired electrons and 86% of the atoms' spin on one Fe, it has 5 O at 1.80 to 2.16 Å, where Nb had 5 O at 1.78 to 2.21 Å. At a charge of −1, with four unpaired electrons and 84% of the atoms' spin on one Fe, it has 5 O at 1.67 to 2.02 Å, where Nb had 4 O at 1.78 to 2.01 Å. At a charge of +1, with four unpaired electrons and 54% of the atoms' spin on one Fe, it has 6 O at 1.68 to 1.95 Å, where Nb had 4 O at 1.78 to 2.01 Å.", "At a charge of −2, HSE06 leaves a force of 1.2 eV/Å, net of any in the perfect cell, on an atom, so that state might gain up to some tenths of an eV by relaxing.", "At a charge of 0 at least one starting structure didn't settle, or rearranged the whole cell, and is left out. Where Fe has a partly filled d or f shell, its levels are less sure, since its structures and spins come from semilocal functionals, and a hybrid too can misplace such a shell.", "In r²SCAN another spin lay about as low at a charge of +1. The hybrid may not have been run with that spin, so such a charge may be more stable than it seems here."]}, "run_times": {"this_property": ["Our DFT code, r²SCAN single point (11 atoms, 60 k-points): 9 s on 4 vCPUs (AMD EPYC).", "Our DFT code, HSE06 single point with band energies (11 atoms, 60 k-points, bands at 4 k-points): 82 s on 16 vCPUs (AMD EPYC).", "Our DFT code, r²SCAN single point with band energies (11 atoms, 128 k-points, bands at 4 k-points): 18 s on 4 vCPUs (AMD EPYC).", "Our DFT code, r²SCAN DFPT Γ-point phonons, permittivity and Born charges with their ground state (11 atoms, 112 k-points, further k-points of its own for the field's response): 43 s on 16 vCPUs (AMD EPYC).", "pydefect, finite-size charge corrections, 30 runs: 2 to 4 s each on 4 vCPUs (AMD EPYC), summing to 83 s.", "Its runs, timed or not, include those on the perfect crystal, and the semilocal search for the defect's structures."]}}